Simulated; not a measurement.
{"formula": "K3Ce2PuSe6", "space_group": "C2/m", "property": "refractive index and optical absorption", "method": {"name": "r²SCAN+rVV10 by independent particles, moved to HSE06's gap, without excitons, local fields, phonons or spin–orbit coupling", "program": "dft", "known_error": "We have no test on magnets, and in our tests on 54 other crystals with direct gaps over 1.2 eV, it missed the refractive index measured below the gap by 3% on average."}, "notes": ["Spin–orbit coupling, which is left out, splits a partly filled f shell, and may change the gap and this spectrum markedly.", "The onsets share the error of HSE06's gap. We have no test on such magnets, and in our tests on four magnetic dioxides of actinides HSE06 missed the measured gap by 0.3 eV on average.", "Coordinates of k are in the reciprocal axes of the conventional cell.", "The remaining notes are on the crystal's structure and ground state.", "r²SCAN leaves the 4f electron of trivalent Ce at the Fermi level, which can make an insulator a metal. A partly filled 4f shell has several states in r²SCAN, and a calculation can end in one that is up to 0.1 eV per atom above the lowest.", "A partly filled 5f shell has several states in r²SCAN, and a calculation can end in one that is up to 0.1 eV per atom above the lowest, with another gap and another ranking of the magnetic orders.", "r²SCAN puts the filled 5f levels of plutonium too high and the empty ones too low, so the real gap may be much wider than r²SCAN's.", "r²SCAN+rVV10 can choose the wrong magnetic order, or give one to a crystal that really has none."], "caution": "Some of these results are doubtful; see the notes after them.", "structure": {"cell": {"a": 7.535, "b": 13.013, "c": 7.934, "beta": 108.44}, "sites": [["K", "2a", 0, 0, 0], ["K", "4g", 0, 0.3323, 0], ["Ce", "4h", 0, 0.1665, 0.5], ["Pu", "2d", 0, 0.5, 0.5], ["Se", "4i", 0.2414, 0, 0.7129], ["Se", "8j", 0.2356, 0.3355, 0.7125]], "relaxed_in": "r²SCAN+rVV10", "starting_structure": "a calculated one from the Alexandria database"}, "values": {"refractive_index_at_long_wavelengths": 2.08, "electronic_permittivity": 4.34, "refractive_index_at_589_nm": 2.15, "refractive_index_at_589_nm_by_polarisation": {"perpendicular to the ab plane": 2.04, "along b": 2.2, "along a": 2.21}, "birefringence_at_long_wavelengths": 0.137, "birefringence_at_589_nm": 0.168, "abbe_number": null, "onset_of_direct_absorption_at_1_per_μm_eV": 2.83, "onset_above_band_gap_eV": 0.42, "onset_of_direct_absorption_at_10_per_μm_eV": 4.26, "direct_absorption_at_589_nm_per_μm": 0, "efficiency_of_an_ideal_solar_cell_0.5_μm_thick_by_direct_absorption_percent": 2.9}, "ground_state": {"method": "r²SCAN+rVV10", "program": "dft", "energy_above_hull_meV_per_atom": 0, "magnetic_order": "ferromagnetic", "kind_of_order_is_decided_in_this_method": false}, "notes_on_the_results": {"notes": ["Every transition is moved up by 2.41 eV, which makes the least direct gap 2.83 eV, as in HSE06. The band gap in HSE06 is 2.41 eV, and without phonons nothing is absorbed between the two.", "The transition across r²SCAN+rVV10's least direct gap, at a point near k = (0, 0.5, 0), is forbidden or nearly so: its Kane energy 2|p|²/m is under 0.01 eV. No transition at that point up to 3.0 eV higher has a mean Kane energy of 1 eV.", "Some polarisation reaches 1 per μm at 2.83 eV, but from 3.03 to 3.36 eV none does, and only at 3.65 eV do they all. The first polarisation lies along a and the last at 8° from c, 81° apart. In between, the strongest absorption falls back to 0.00 per μm, at 3.18 eV.", "Up to 10 eV, the mean ε₂, smoothed by 0.1 eV, has peaks of 1.8 at 4.8 eV, 6.1 at 6.2 eV and 7.8 at 9.0 eV.", "The mean index rises by 0.0604 from 656 to 486 nm, for an Abbe number of 19.1, which doesn't count, since with phonons the crystal would absorb some of that light across its indirect gap.", "Sunlight (AM1.5G) offers 7.3 mA/cm² above the band gap of 2.41 eV, of which a film 500 nm thick on a mirror, with no reflection at its front, absorbs 1.5 by direct transitions. With only the radiative loss of a perfect absorber with that gap, a film's efficiency would be 2.9%. With so indirect a gap a real film also absorbs with a phonon's help, as silicon does, and could be far more efficient. That is as uncertain as the absorption near the edge.", "The shift exceeds the gap that it corrects, so the strength of the absorption near the edge is uncertain. Where that absorption is strong, the index is uncertain too, even at long wavelengths. In a magnet one shift for all transitions is crude, and those within an ion's own shell, which colour many such crystals, are missing. With Pu, spin–orbit coupling could lower the edge by anything from almost nothing to about 1.2 eV, and no value from this spectrum is corrected for that. If p, d or f levels of Pu form a band edge, spin–orbit coupling mixes them, which can brighten a weak or forbidden transition, though not one that parity forbids, and can shrink the spread between polarisations. r²SCAN+rVV10 misplaces the f levels of Ce and Pu, so the transitions from or to them are unreliable.", "A weaker band lies below the main absorption, and the onset at 1 per μm may be either's.", "The remaining notes are on the crystal's structure and ground state.", "The ground state's moments on plutonium are the spins alone, without the orbital moments that spin–orbit coupling brings. The real moments on plutonium, and their order, may be quite different, or they may vanish.", "The magnetic order is undecided, since the lowest states are too close to rank with confidence."]}, "run_times": {"this_property": ["HSE06 single point with band energies, 2 runs (12 atoms, 3×3×3 k-mesh, bands at 7 k-points, spin-polarised): 6.9 to 7.8 min each on 16 vCPUs (AMD EPYC).", "PBEsol+U single point, 2 runs (12 atoms, 8 k-points, spin-polarised): 47 s to 5.5 min each on 4 vCPUs (Intel Xeon).", "PBEsol+U search for the lowest filling of the orbitals (12 atoms, 8 k-points, spin-polarised, light settings): 7.1 min on 4 vCPUs (Intel Xeon).", "r²SCAN+rVV10 single point with independent-particle optics, 2 runs (12 atoms, 128 k-points, spin-polarised): 91 s (1 k-point for the optics, 53 empty bands) and 20 min (101 empty bands, k·p interpolation between the k-points) on 16 vCPUs.", "Together these used 10 vCPU-hours."]}}